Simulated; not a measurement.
{"series": "Al adatoms on monolayer MoS₂, under strain", "what_changes": "the biaxial strain", "about": "These values are gathered from the members' own records, and the series may have further members that aren't given here. A pair of members is compared in the methods that have both. The methods disagree on it if two put it in opposite orders, each by more than any stated margin, and it's otherwise too close to tell if one is within that margin. Signs are counted likewise. A percentage is null where the mean size is within the margin. Agreement between methods doesn't show that they're right.", "quantities": [{"quantity": "barrier for hopping, in the easiest direction, in eV", "methods_and_checks": ["Plane-wave PAW in the DFT code. Sites and paths were searched on a learned potential that was corrected to each member's first method, and were converged in every semilocal one, while any hybrid's values are single points. A barrier for hopping is the highest saddle on the lowest route that was found from the adatom's lowest site to a copy of it, less that site's energy. On flat faces, mostly of metals, r²SCAN+rVV10's barriers have a median error of 26% against 87 measurements, which misses our mark of 20%. Only 9 of them weren't on metals."], "members": [{"member": "no strain", "note": "Its own record lists a doubt.", "r²SCAN+rVV10": 0.202, "rev-vdW-DF2": 0.186, "PBEsol": 0.243, "HSE06": 0.15}, {"member": "1.5% of biaxial tension", "note": "Its own record lists a doubt.", "r²SCAN+rVV10": 0.278, "rev-vdW-DF2": 0.236, "PBEsol": 0.269, "HSE06": 0.25}, {"member": "3% of biaxial tension", "note": "Its own record lists a doubt.", "r²SCAN+rVV10": 0.284, "rev-vdW-DF2": 0.247, "PBEsol": 0.304, "HSE06": 0.267}], "agreement": {"margin": 0.02, "all methods": {"on_each_member's_sign": {"agree": 3, "disagree": 0}, "on_each_pair's_order": {"agree": 2, "disagree": 0, "too_close_to_tell": 1}}, "rev-vdW-DF2 against r²SCAN+rVV10": {"on_each_member's_sign": {"agree": 3, "disagree": 0}, "on_each_pair's_order": {"agree": 2, "disagree": 0, "too_close_to_tell": 1}, "mean_difference": -0.0317, "mean_absolute_difference_as_percent_of_the_mean_size": 12.4, "mean_absolute_difference_in_changes_between_members_as_percent_of_their_mean_size": 31.7}, "PBEsol against r²SCAN+rVV10": {"on_each_member's_sign": {"agree": 3, "disagree": 0}, "on_each_pair's_order": {"agree": 2, "disagree": 0, "too_close_to_tell": 1}, "mean_difference": 0.0173, "mean_absolute_difference_as_percent_of_the_mean_size": 9.2, "mean_absolute_difference_in_changes_between_members_as_percent_of_their_mean_size": 61.0}, "HSE06 against r²SCAN+rVV10": {"on_each_member's_sign": {"agree": 3, "disagree": 0}, "on_each_pair's_order": {"agree": 2, "disagree": 0, "too_close_to_tell": 1}, "mean_difference": -0.0323, "mean_absolute_difference_as_percent_of_the_mean_size": 12.7, "mean_absolute_difference_in_changes_between_members_as_percent_of_their_mean_size": 42.7}}}, {"quantity": "adsorption energy, in eV", "methods_and_checks": ["Plane-wave PAW in the DFT code. Sites and paths were searched on a learned potential that was corrected to each member's first method, and were converged in every semilocal one, while any hybrid's values are single points. An adsorption energy is from the clean slab and the free atom, and is negative where the atom binds. Against 26 measured adsorption energies of metal atoms, nearly all on metals, r²SCAN+rVV10's median error is 26% (0.53 eV; always guessing the measured median gives 15%), and it binds too strongly in 21. That misses our mark of 10%."], "members": [{"member": "no strain", "note": "Its own record lists a doubt.", "r²SCAN+rVV10": -1.529, "rev-vdW-DF2": -1.52, "PBEsol": -1.668, "HSE06+D3(BJ)": -1.715}, {"member": "1.5% of biaxial tension", "note": "Its own record lists a doubt.", "r²SCAN+rVV10": -1.762, "rev-vdW-DF2": -1.686, "PBEsol": -1.784, "HSE06+D3(BJ)": -1.961}, {"member": "3% of biaxial tension", "note": "Its own record lists a doubt.", "r²SCAN+rVV10": -1.992, "rev-vdW-DF2": -1.906, "PBEsol": -2.017, "HSE06+D3(BJ)": -2.21}], "agreement": {"margin": 0.02, "all methods": {"on_each_member's_sign": {"agree": 3, "disagree": 0}, "on_each_pair's_order": {"agree": 3, "disagree": 0}}, "rev-vdW-DF2 against r²SCAN+rVV10": {"on_each_member's_sign": {"agree": 3, "disagree": 0}, "on_each_pair's_order": {"agree": 3, "disagree": 0}, "mean_difference": 0.057, "mean_absolute_difference_as_percent_of_the_mean_size": 3.2, "mean_absolute_difference_in_changes_between_members_as_percent_of_their_mean_size": 16.6}, "PBEsol against r²SCAN+rVV10": {"on_each_member's_sign": {"agree": 3, "disagree": 0}, "on_each_pair's_order": {"agree": 3, "disagree": 0}, "mean_difference": -0.062, "mean_absolute_difference_as_percent_of_the_mean_size": 3.5, "mean_absolute_difference_in_changes_between_members_as_percent_of_their_mean_size": 25.3}, "HSE06+D3(BJ) against r²SCAN+rVV10": {"on_each_member's_sign": {"agree": 3, "disagree": 0}, "on_each_pair's_order": {"agree": 3, "disagree": 0}, "mean_difference": -0.201, "mean_absolute_difference_as_percent_of_the_mean_size": 11.4, "mean_absolute_difference_in_changes_between_members_as_percent_of_their_mean_size": 6.9}}}]}